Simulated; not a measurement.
{"formula": "MnFe14Ir", "space_group": "Cmmm", "property": "relaxed structure and formation energy", "method": {"name": "r²SCAN", "program": "dft", "known_error": "On magnetic metals in our tests, it missed measured formation enthalpies by 0.08 eV per atom and volumes by 2% on average. Its competing phases and elements may have used any of our builds. Put on one zero, their energies agreed within 0.13 meV per atom in nine of ten, but about one magnetic run in fifty ended in another state."}, "notes": ["A learned potential took the relaxation's first steps, and DFT finished it. No distortion of lower symmetry was looked for, except any that an order of spins or orbitals brings, so the crystal may be unstable against one.", "The values with spin–orbit coupling rest on a further run, with no atom moved and the spins started along c. All the others leave it out.", "The hull is built from a list of measured and predicted phases of these elements, in the same method. Most of those were relaxed by a learned potential and then loosely by DFT, which in a few left the potential's cell as it was.", "In our tests the cohesive energies of 22 transition metals missed by 0.4 eV per atom on average, and a compound carries its elements' errors in proportion.", "The states at the Fermi level are averaged over about 0.1 eV.", "A label such as Fe1 counts that element's sites, in the structure's order.", "The formation energy is relative to antiferromagnetic δ-Mn (lower in r²SCAN than its usual form), ferromagnetic bcc Fe and fcc Ir.", "Our list of phases has no other structure of this formula, so none was compared.", "r²SCAN puts the magnetic metals Cr, Fe and Co too low in energy beside many of their compounds, so one that has been made can seem unstable, most of all where that element is among its competing phases. In our tests, the formation energies of CoSb, Co₂P, Zr₂Co, HfCo₂, FeGe, FeSi and Cr₃Si lay about 0.1 to 0.2 eV per atom above measured ones, but those of Pt's alloys with Cr or Fe (CrPt₃, FePt, FePt₃ and Fe₃Pt) lay about as far below.", "The magnetic orders were compared without spin–orbit coupling, which is strong on Ir, and can change which is lowest.", "r²SCAN can give a metal moments that are too large, or that the real one lacks, and can choose the wrong order."], "values": {"formation_energy_eV_per_atom": -0.022, "energy_above_hull_meV_per_atom": 40, "cohesive_energy_eV_per_atom": 4.75, "band_gap_eV": 0.0, "states_at_fermi_level_per_eV_per_atom": 0.57, "unenhanced_sommerfeld_coefficient_mJ_per_K2_per_mol_of_atoms": 1.35, "density_g_per_cm3": 8.76, "volume_Å3_per_atom": 12.19, "magnetic_order": "ferromagnetic", "kind_of_order_is_decided_in_this_method": true, "net_moment_μB_per_formula_unit": 42.25, "formation_energy_with_spin_orbit_eV_per_atom": -0.023, "band_gap_with_spin_orbit_eV": 0.0, "states_at_fermi_level_with_spin_orbit_per_eV_per_atom": 0.62, "dimensions_of_bonding": 3, "is_polar": false, "nearest_neighbours_Å": {"Fe–Fe": 2.45, "Fe–Ir": 2.52, "Mn–Fe": 2.52}, "neighbours": {"Mn": "12 Fe (4 at 2.52, 4 at 2.56 and 4 at 2.88 Å) and 2 Ir at 2.90 Å", "Fe1, Fe2 and Fe4": "14 Fe (8 at 2.45 to 2.52 and 6 at 2.85 to 2.92 Å)", "Fe3": "10 Fe (4 at 2.51, 2 at 2.90 and 4 at 2.95 Å), 2 Mn at 2.52 Å and 2 Ir at 2.52 Å", "Fe5": "12 Fe (8 at 2.50 to 2.54 and 4 at 2.88 to 2.92 Å), 1 Mn at 2.88 Å and 1 Ir at 2.92 Å", "Fe6": "12 Fe (6 at 2.45 to 2.54 and 6 at 2.85 to 2.95 Å), 1 Ir at 2.56 Å and 1 Mn at 2.56 Å", "Ir": "12 Fe (4 at 2.52, 4 at 2.56 and 4 at 2.92 Å) and 2 Mn at 2.90 Å"}, "lowest_mixture_of_other_formulas": [{"formula": "Fe15Ir", "space_group": "Pm-3m", "share_of_atoms": 0.667, "formation_energy_eV_per_atom": -0.048, "structure_is_by_analogy": true}, {"formula": "Fe", "share_of_atoms": 0.25}, {"formula": "Mn3Ir", "space_group": "Pm-3m", "share_of_atoms": 0.083, "formation_energy_eV_per_atom": -0.363, "structure_is_by_analogy": true}], "energy_above_that_mixture_meV_per_atom": 40}, "structure": {"cell": {"a": 5.808, "b": 8.228, "c": 8.164}, "sites": [["Mn", "2a", 0, 0, 0], ["Fe", "2c", 0.5, 0, 0.5], ["Fe", "2d", 0, 0, 0.5], ["Fe", "4e", 0.25, 0.25, 0], ["Fe", "4f", 0.25, 0.25, 0.5], ["Fe", "8n", 0, 0.2463, 0.2501], ["Fe", "8o", 0.2507, 0, 0.2586], ["Ir", "2b", 0.5, 0, 0]], "relaxed_in": "r²SCAN", "before_relaxation": {"source": "a calculated one from the Alexandria database", "space_group": "Cmmm", "cell": {"a": 5.697, "b": 8.125, "c": 8.095}, "sites": [["Mn", "2a", 0, 0, 0], ["Fe", "2c", 0.5, 0, 0.5], ["Fe", "2d", 0, 0, 0.5], ["Fe", "4e", 0.25, 0.25, 0], ["Fe", "4f", 0.25, 0.25, 0.5], ["Fe", "8n", 0, 0.2502, 0.252], ["Fe", "8o", 0.2447, 0, 0.2543], ["Ir", "2b", 0.5, 0, 0]]}}, "run_times": {"relaxation_and_ground_state": ["The learned potential PET-OMat, first guess at the structure, which DFT may not use (16 atoms): 6 s on 4 vCPUs (AMD EPYC).", "r²SCAN single point (16 atoms, 48 k-points, spin-polarised): 17 s on 4 vCPUs (Intel Xeon).", "r²SCAN single point, 34 runs (spin-polarised): from 8 s (16 atoms, 240 k-points, light settings) to 77 s (16 atoms, 1,024 k-points) on 16 vCPUs, summing to 17 min.", "r²SCAN relaxation, 5 runs (16 atoms, spin-polarised): from 27 s (240 k-points, 6 steps) to 1.8 min (1,024 k-points, 4 steps) on 16 vCPUs (Intel Xeon), summing to 5.6 min.", "r²SCAN single point, 3 runs (16 atoms, 240 k-points, spin-polarised, light settings): 71 to 99 s each on 16 vCPUs (Intel Xeon), summing to 4.3 min.", "r²SCAN single point with band energies (16 atoms, 1,024 k-points, bands at 208 k-points, spin-polarised): 99 s on 16 vCPUs (Intel Xeon).", "r²SCAN single point with density of states (16 atoms, 108 k-points, 864-point k-mesh for the density of states, spin-polarised): 38 s on 16 vCPUs (Intel Xeon).", "r²SCAN+SOC single point with density of states (16 atoms, 108 k-points, 864-point k-mesh for the density of states): 78 s on 16 vCPUs (Intel Xeon).", "Together these used 8.1 vCPU-hours."]}}